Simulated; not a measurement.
{"formula": "AcOI", "space_group": "P4/nmm", "property": "band gap", "method": {"name": "HSE06, without phonons or spin–orbit coupling, but for the values that name the coupling", "program": "dft", "known_error": "In our tests on crystals other than halides to which it gave 4 to 6 eV, HSE06 missed 14 measured band gaps by 0.4 eV on average, nearly always too narrow, and 28 edges of absorption by as much, either way."}, "notes": ["The change that spin–orbit coupling makes to the gap is from HSE06 made self-consistent with it."], "structure": {"origin_choice": 2, "cell": {"a": 4.304, "c": 9.017}, "sites": [["Ac", "2c", 0.25, 0.25, 0.1374], ["O", "2a", 0.75, 0.25, 0], ["I", "2c", 0.25, 0.25, 0.6569]], "relaxed_in": "r²SCAN+rVV10", "starting_structure": "a calculated one from the Alexandria database"}, "values": {"band_gap_eV": 4.81, "gap_type": "direct", "valence_top_at": "Γ", "conduction_bottom_at": "Γ", "least_direct_gap_eV": 4.81, "band_gap_with_spin_orbit_eV": 4.42, "least_direct_gap_with_spin_orbit_eV": 4.42}, "ground_state": {"method": "r²SCAN+rVV10", "program": "dft", "energy_above_hull_meV_per_atom": 0, "band_gap_eV": 4.23, "band_gap_with_spin_orbit_eV": 3.89, "magnetic_order": "none"}, "run_times": {"this_property": ["HSE06 single point with band energies (6 atoms, 36 k-points, bands at 2 k-points): 7 s on 16 vCPUs (AMD EPYC).", "HSE06 single point (6 atoms, 32 k-points): 6 s on 16 vCPUs (AMD EPYC).", "HSE06+SOC single point (6 atoms, 32 k-points): 35 min on 16 vCPUs (Intel Xeon).", "Together these used 9.4 vCPU-hours."]}}